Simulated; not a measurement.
{"formula": "Ca2YZn6", "space_group": "P6/mmm", "property": "relaxed structure and formation energy", "method": {"name": "r²SCAN", "program": "dft", "known_error": "On alloys and other crystals with few anions or none in our tests, it missed measured formation enthalpies by 0.05 eV per atom and volumes by 1.5% on average. Its competing phases and elements may have used any of our builds. Put on one zero, their energies agreed within 0.13 meV per atom in nine of ten, but about one magnetic run in fifty ended in another state."}, "notes": ["A learned potential took the relaxation's first steps, and DFT finished it. No distortion of lower symmetry was looked for, except any that an order of spins or orbitals brings, so the crystal may be unstable against one.", "The hull is built from a list of measured and predicted phases of these elements, in the same method. Most of those were relaxed by a learned potential and then loosely by DFT, which in a few left the potential's cell as it was.", "In our tests the cohesive energies of 22 transition metals missed by 0.4 eV per atom on average, and a compound carries its elements' errors in proportion.", "The states at the Fermi level are averaged over about 0.1 eV.", "The formation energy is relative to fcc Ca, hcp Y (ferromagnetic in r²SCAN, unlike the real metal; the moments lower that metal by about 40 meV per Y atom) and hcp Zn.", "Our list of phases has no other structure of this formula, so none was compared."], "structure": {"cell": {"a": 7.666, "c": 3.686}, "sites": [["Ca", "2c", "1/3", "2/3", 0], ["Y", "1a", 0, 0, 0], ["Zn", "6k", 0.3328, 0, 0.5]], "relaxed_in": "r²SCAN", "before_relaxation": {"source": "a calculated one from the Alexandria database", "space_group": "P6/mmm", "cell": {"a": 7.773, "c": 3.669}, "sites": [["Ca", "2c", "1/3", "2/3", 0], ["Y", "1a", 0, 0, 0], ["Zn", "6k", 0.3324, 0, 0.5]]}}, "values": {"formation_energy_eV_per_atom": -0.328, "energy_above_hull_meV_per_atom": 35, "cohesive_energy_eV_per_atom": 2.23, "band_gap_eV": 0.0, "states_at_fermi_level_per_eV_per_atom": 0.72, "unenhanced_sommerfeld_coefficient_mJ_per_K2_per_mol_of_atoms": 1.7, "density_g_per_cm3": 4.97, "volume_Å3_per_atom": 20.85, "magnetic_order": "none", "dimensions_of_bonding": 3, "is_polar": false, "nearest_neighbours_Å": {"Zn–Zn": 2.55, "Ca–Zn": 3.15, "Y–Zn": 3.15}, "neighbours": {"Ca": "12 Zn at 3.15 Å and 2 Ca at 3.69 Å", "Y": "12 Zn at 3.15 Å and 2 Y at 3.69 Å", "Zn": "3 Zn (2 at 2.55 and 1 at 2.56 Å), 2 Y at 3.15 Å and 4 Ca at 3.15 Å"}, "lowest_mixture_of_other_formulas": [{"formula": "CaZn2", "space_group": "Imma", "share_of_atoms": 0.667, "formation_energy_eV_per_atom": -0.318, "structure_is_from": "the Materials Project"}, {"formula": "YZn2", "space_group": "Imma", "share_of_atoms": 0.333, "formation_energy_eV_per_atom": -0.453, "structure_is_by_analogy": true}], "energy_above_that_mixture_meV_per_atom": 35}, "notes_on_the_results": {"notes": ["No lower state came from starting with parallel spins."]}, "run_times": {"relaxation_and_ground_state": ["The learned potential PET-MAD, first guess at the structure, which DFT may not use (9 atoms): 15 s on 4 vCPUs (Intel Xeon).", "r²SCAN single point, 5 runs (9 atoms): from 8 s (250 k-points, light settings) to 14 s (250 k-points, spin-polarised, light settings) on 4 vCPUs (AMD EPYC), summing to 58 s.", "r²SCAN relaxation (9 atoms, 250 k-points, 5 steps): 18 s on 4 vCPUs (AMD EPYC).", "r²SCAN relaxation (9 atoms, 686 k-points, 6 steps): 13 s on 16 vCPUs (AMD EPYC).", "r²SCAN single point with band energies (9 atoms, 275 k-points, bands at 132 k-points): 7 s on 16 vCPUs (AMD EPYC).", "Together these used 11 vCPU-minutes."]}}